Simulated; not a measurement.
{"material": "amorphous SiO₂/largely crystalline HfO₂ with an oxide layer of 75% Nb and 25% Be", "family": "dipole layers between amorphous silica and largely crystalline hafnia", "design": {"dopant": "Nb", "codopant": "Be", "share": 25}, "added_cations_1e14_per_cm2": {"Be": 1.81, "Nb": 5.44}, "method": "Learned potentials made this structure. NEP89 quenched the two films, and PET-MAD relaxed them, and then, with every mass set to 25 u, melted the middle of the stack at 5000 K, held it at 3200 K for 4.5 ps, cooled it to 1400 K in 9 ps and then to 100 K, and relaxed it. r²SCAN at 500 eV (PAW, Γ point, dipole correction) then relaxed it for up to 12 steps, towards 0.12 eV/Å. Atoms tagged 0 stayed where the potentials put them, and those tagged 2 moved as one body. The undoped stacks' and crystalline oxides' values were calculated beforehand in the DFT code, with the same PAW files. A threshold shift is the vacuum step of a blank, which is the same stack with a layer of HfO₂, less this stack's.", "check_against_measurements": "This method missed its check: for six elements, differences between mean shifts were 0.32 V off, where 0.25 was allowed and predicting no change gives 0.44. That supports a large change's direction, and not its size. The other quantities are unchecked. No measured shift was compared for Be. No measured shift was compared for Nb.", "limits": "There is no silicon channel, gate metal or fixed charge, and the layer was put at the interface by hand. The potentials have no explicit long-range electrostatics. PET-MAD's energies favour large dipoles more than r²SCAN's do, so it probably exaggerates differences between layers. The slab's free faces can set its gap. The melt's height is fixed by an assumed volume for each oxide, which the added thickness mostly repeats.", "note": "This is one small glass. Its step scatters from glass to glass by 0.6 to 1.2 V, depending on the layer, so only the mean of many is a prediction. A state's shares are as the DFT code divides it among the atoms, and another division would give other shares.", "zero_of_the_shifts": "The blank only adds HfO₂ to HfO₂, which should shift nothing, yet its vacuum step lies 0.26 ± 0.05 V from that of the stack with no layer, for an unknown cause. So the zero of these shifts is unsure by about that much, and those from the blank were mostly more negative than the measured ones. This layer's mean shift is negative from the blank and positive from the stack with no layer, so the calculation doesn't show which way it moves a threshold.", "threshold_shift_of_all_cells_V": {"mean": -0.161, "standard_error": 0.064, "cells": 128, "mean_from_the_stack_with_no_layer": 0.104}, "r2SCAN": {"vacuum_step_hafnia_less_silica_eV": -0.601, "slab_gap_eV": 2.978, "highest_filled_state_shares": {"O": 0.94, "Si": 0.0, "Hf": 0.06, "Nb": 0.0, "Be": 0.0}, "lowest_empty_state_shares": {"O": 0.33, "Si": 0.01, "Hf": 0.03, "Nb": 0.63, "Be": 0.0}, "threshold_shift_V": -0.283, "largest_force_left_eV_per_angstrom": 0.258, "dopants": {"Be": {"effective_coordination_number": 3.48, "oxygen_bond_angstrom": 1.58, "share_of_its_oxygens_on_Si": 0.29, "share_of_its_oxygens_on_Hf": 0.29}, "Nb": {"effective_coordination_number": 4.53, "oxygen_bond_angstrom": 1.926, "share_of_its_oxygens_on_Si": 0.17, "share_of_its_oxygens_on_Hf": 0.61}}, "Si_O_Si_bridges": 45, "oxygens_on_one_Si": 6, "O_O_bonds": 0}, "structure_from_the_learned_potentials": {"cell_angstrom": [10.5, 10.5, 29.0], "elements": "O Si O O O O Si O O O Si O O Si O O Si Si Si O O Si O O O Si Si O Si O O O Si O O Si Si O O Si O Si O Si O O O O Si Si O O Si O O Si O O Si O O O O O O O Si O O O Si O O O Hf O O O O O Hf O O Hf O O Hf O O O Hf O O O Hf O O O Hf O Hf O O O O O O O O O O O Hf O O Hf Hf Hf O O Hf O O Hf Hf Hf Hf Hf Hf Hf O O O Hf Hf Hf O O O O O O Hf O Nb O O O O O Nb O Be O Nb Nb O Be O O O O Nb O O O Nb O O", "tags": "0100100010110011011101001011001101001001100010000001001000010111011011111122122211121122122121122121112221121222221121222221212221111111211112121111111111111111111111111", "positions_angstrom": [[7.891, 5.193, 6.237], [9.282, 1.891, 10.317], [6.822, 0.282, 7.967], [1.609, 0.13, 7.918], [1.858, 1.41, 10.184], [0.536, 1.276, 5.796], [8.693, 3.921, 6.901], [8.406, 7.182, 7.938], [3.495, 9.062, 11.84], [0.491, 7.145, 7.831], [8.826, 4.847, 9.969], [7.778, 1.711, 9.781], [2.058, 3.404, 5.287], [9.74, 7.282, 8.877], [9.928, 6.058, 9.952], [6.866, 8.554, 9.805], [4.563, 2.6, 8.176], [2.291, 8.112, 11.237], [2.897, 5.148, 11.346], [7.454, 5.7, 10.296], [5.439, 8.671, 7.67], [9.889, 9.426, 11.204], [3.94, 5.146, 5.149], [1.858, 6.798, 5.558], [2.996, 5.307, 9.749], [4.308, 0.776, 5.847], [4.214, 4.774, 13.765], [0.915, 8.93, 11.563], [6.03, 9.64, 8.821], [7.02, 7.79, 5.764], [3.462, 6.07, 16.507], [3.879, 1.236, 11.777], [7.302, 1.797, 8.233], [9.667, 8.682, 9.747], [4.41, 7.724, 5.403], [0.564, 7.515, 6.234], [6.508, 7.064, 10.478], [9.622, 7.086, 5.607], [4.414, 2.258, 5.098], [3.032, 2.279, 10.869], [9.696, 0.582, 11.224], [1.221, 1.483, 8.72], [6.127, 2.892, 8.274], [3.434, 6.524, 5.884], [4.308, 5.042, 12.169], [3.928, 3.719, 7.221], [5.436, 10.142, 5.49], [4.317, 1.161, 7.439], [8.194, 6.815, 6.358], [3.628, 3.622, 5.632], [8.135, 2.38, 6.949], [2.699, 7.895, 9.662], [0.884, 2.815, 6.216], [3.536, 6.479, 7.494], [10.14, 1.657, 8.97], [1.424, 10.497, 6.296], [8.848, 4.271, 8.462], [2.868, 0.084, 5.559], [5.616, 8.594, 6.054], [9.286, 3.489, 10.836], [0.703, 9.109, 5.977], [4.738, 3.294, 14.224], [2.349, 3.601, 11.546], [4.954, 10.266, 9.876], [10.112, 3.799, 6.128], [3.994, 2.714, 9.659], [3.615, 6.652, 9.085], [1.507, 2.741, 7.733], [6.457, 7.3, 12.098], [5.061, 6.002, 14.383], [4.516, 10.279, 11.451], [5.097, 6.731, 9.742], [8.517, 6.318, 18.33], [4.624, 0.607, 18.307], [10.167, 0.68, 22.372], [8.42, 10.064, 22.085], [6.626, 1.343, 20.247], [6.668, 9.742, 23.897], [8.418, 7.34, 21.893], [8.415, 2.09, 21.886], [0.275, 8.614, 16.333], [3.096, 6.171, 20.118], [6.457, 8.577, 17.03], [4.916, 8.594, 23.474], [10.335, 6.226, 20.089], [6.71, 5.76, 16.51], [1.416, 8.596, 23.478], [1.416, 4.817, 22.088], [1.683, 9.973, 15.806], [4.916, 10.065, 22.083], [8.416, 3.341, 23.472], [6.549, 6.139, 20.282], [8.417, 4.815, 22.086], [6.338, 7.907, 14.505], [8.731, 7.87, 19.749], [3.168, 2.049, 23.841], [3.171, 7.3, 23.85], [6.892, 8.742, 19.857], [6.667, 5.929, 22.377], [0.968, 6.988, 15.441], [8.461, 1.883, 19.586], [3.167, 3.622, 16.749], [4.914, 4.817, 22.086], [6.663, 7.301, 23.845], [6.666, 2.049, 23.839], [3.436, 8.771, 19.404], [9.733, 0.069, 16.016], [4.913, 7.341, 21.89], [3.063, 0.91, 20.345], [4.914, 2.09, 21.886], [10.163, 2.048, 23.844], [1.416, 10.066, 22.085], [3.166, 0.68, 22.371], [1.413, 7.343, 21.895], [8.071, 3.778, 18.924], [5.182, 7.826, 19.896], [8.418, 8.593, 23.476], [9.972, 4.805, 18.644], [3.165, 9.742, 23.898], [1.413, 2.093, 21.888], [4.915, 3.341, 23.471], [10.168, 9.74, 23.901], [10.164, 7.298, 23.854], [1.517, 7.67, 19.794], [10.166, 5.931, 22.38], [1.343, 2.009, 19.836], [1.415, 3.344, 23.474], [6.668, 0.678, 22.37], [3.165, 5.932, 22.378], [3.446, 4.92, 18.452], [7.742, 0.728, 17.941], [8.9, 7.917, 15.558], [4.022, 8.655, 16.303], [6.734, 5.212, 18.55], [3.17, 9.97, 17.65], [4.718, 1.975, 19.682], [6.666, 4.49, 23.899], [5.063, 6.585, 18.236], [2.911, 3.29, 19.508], [9.186, 8.865, 17.875], [10.108, 0.9, 20.228], [10.166, 4.489, 23.902], [1.544, 5.187, 15.921], [3.164, 4.49, 23.901], [7.847, 9.779, 16.836], [1.637, 0.94, 17.991], [10.458, 3.474, 19.985], [1.458, 8.401, 17.907], [7.788, 5.768, 14.0], [10.412, 8.74, 20.206], [0.396, 1.455, 16.599], [9.881, 2.358, 17.767], [2.617, 0.248, 14.901], [7.442, 10.235, 14.838], [8.401, 6.121, 15.662], [5.028, 7.151, 16.193], [1.049, 2.935, 15.632], [6.401, 6.567, 13.536], [2.291, 1.402, 13.978], [2.224, 6.577, 11.87], [1.384, 5.237, 17.986], [5.838, 10.129, 12.41], [7.143, 9.182, 13.374], [3.703, 0.884, 15.907], [2.658, 4.645, 14.262], [8.804, 8.993, 12.371], [3.226, 2.559, 15.163], [5.247, 3.84, 18.756], [9.812, 5.01, 16.31]]}, "structure_after_r2SCAN": {"cell_angstrom": [10.5, 10.5, 29.0], "elements": "O Si O O O O Si O O O Si O O Si O O Si Si Si O O Si O O O Si Si O Si O O O Si O O Si Si O O Si O Si O Si O O O O Si Si O O Si O O Si O O Si O O O O O O O Si O O O Si O O O Hf O O O O O Hf O O Hf O O Hf O O O Hf O O O Hf O O O Hf O Hf O O O O O O O O O O O Hf O O Hf Hf Hf O O Hf O O Hf Hf Hf Hf Hf Hf Hf O O O Hf Hf Hf O O O O O O Hf O Nb O O O O O Nb O Be O Nb Nb O Be O O O O Nb O O O Nb O O", "tags": "0100100010110011011101001011001101001001100010000001001000010111011011111122122211121122122121122121112221121222221121222221212221111111211112121111111111111111111111111", "positions_angstrom": [[7.891, 5.193, 6.237], [9.296, 1.896, 10.301], [6.822, 0.282, 7.967], [1.609, 0.13, 7.918], [1.842, 1.461, 10.19], [0.536, 1.276, 5.796], [8.693, 3.921, 6.901], [8.406, 7.182, 7.938], [3.552, 9.046, 11.855], [0.491, 7.145, 7.831], [8.834, 4.844, 9.966], [7.788, 1.714, 9.778], [2.058, 3.404, 5.287], [9.74, 7.282, 8.877], [9.918, 6.07, 9.958], [6.892, 8.566, 9.766], [4.563, 2.6, 8.176], [2.355, 8.106, 11.233], [2.977, 5.161, 11.314], [7.444, 5.67, 10.238], [5.439, 8.671, 7.67], [9.975, 9.441, 11.139], [3.94, 5.146, 5.149], [1.858, 6.798, 5.558], [2.979, 5.312, 9.712], [4.308, 0.776, 5.847], [4.608, 4.74, 13.503], [0.987, 8.946, 11.517], [6.03, 9.64, 8.821], [7.02, 7.79, 5.764], [3.923, 6.028, 16.297], [3.837, 1.2, 11.803], [7.302, 1.797, 8.233], [9.718, 8.708, 9.69], [4.41, 7.724, 5.403], [0.564, 7.515, 6.234], [6.54, 7.061, 10.415], [9.622, 7.086, 5.607], [4.414, 2.258, 5.098], [3.048, 2.28, 10.88], [9.745, 0.589, 11.195], [1.221, 1.483, 8.72], [6.127, 2.892, 8.274], [3.434, 6.524, 5.884], [4.487, 5.113, 11.929], [3.928, 3.719, 7.221], [5.436, 10.142, 5.49], [4.317, 1.161, 7.439], [8.194, 6.815, 6.358], [3.628, 3.622, 5.632], [8.135, 2.38, 6.949], [2.743, 7.91, 9.656], [0.884, 2.815, 6.216], [3.536, 6.479, 7.494], [10.135, 1.652, 8.942], [1.424, 10.497, 6.296], [8.848, 4.271, 8.462], [2.868, 0.084, 5.559], [5.616, 8.594, 6.054], [9.302, 3.487, 10.827], [0.703, 9.109, 5.977], [5.033, 3.196, 13.771], [2.437, 3.622, 11.578], [4.95, 10.269, 9.868], [10.112, 3.799, 6.128], [4.015, 2.689, 9.668], [3.628, 6.654, 9.074], [1.507, 2.741, 7.733], [6.602, 7.321, 12.014], [5.549, 5.855, 14.176], [4.548, 10.274, 11.451], [5.121, 6.737, 9.697], [9.094, 6.338, 18.003], [5.162, 0.66, 17.864], [10.785, 0.69, 22.046], [9.038, 10.074, 21.76], [7.244, 1.359, 19.905], [7.286, 9.752, 23.571], [9.036, 7.35, 21.567], [9.033, 2.1, 21.56], [0.673, 8.611, 16.109], [3.71, 6.164, 19.836], [6.872, 8.547, 16.875], [5.535, 8.604, 23.148], [10.901, 6.183, 19.807], [7.252, 5.708, 16.231], [2.034, 8.606, 23.152], [2.034, 4.827, 21.762], [2.167, 9.885, 15.639], [5.534, 10.074, 21.757], [9.034, 3.351, 23.146], [7.195, 6.202, 19.955], [9.036, 4.825, 21.76], [6.697, 7.85, 14.388], [9.288, 7.856, 19.469], [3.786, 2.059, 23.516], [3.79, 7.31, 23.524], [7.468, 8.795, 19.597], [7.285, 5.939, 22.051], [1.238, 7.017, 15.068], [9.108, 1.877, 19.214], [4.156, 3.46, 16.539], [5.533, 4.826, 21.761], [7.282, 7.311, 23.519], [7.284, 2.059, 23.514], [4.008, 8.743, 19.031], [10.188, -0.004, 15.709], [5.531, 7.351, 21.564], [3.69, 0.865, 19.997], [5.533, 2.1, 21.56], [10.781, 2.058, 23.519], [2.034, 10.075, 21.759], [3.784, 0.69, 22.045], [2.031, 7.353, 21.57], [8.67, 3.777, 18.588], [5.791, 7.846, 19.577], [9.036, 8.603, 23.15], [10.54, 4.808, 18.334], [3.784, 9.752, 23.572], [2.031, 2.102, 21.562], [5.533, 3.351, 23.146], [10.786, 9.75, 23.575], [10.782, 7.308, 23.528], [2.086, 7.625, 19.476], [10.784, 5.941, 22.054], [1.964, 1.949, 19.499], [2.033, 3.353, 23.148], [7.287, 0.688, 22.044], [3.784, 5.941, 22.053], [4.036, 4.903, 18.214], [8.219, 0.736, 17.623], [9.241, 7.956, 15.372], [4.479, 8.597, 15.985], [7.325, 5.193, 18.26], [3.714, 9.966, 17.346], [5.345, 1.95, 19.337], [7.284, 4.499, 23.574], [5.617, 6.53, 17.96], [3.49, 3.256, 19.197], [9.66, 8.902, 17.642], [10.72, 0.86, 19.896], [10.784, 4.498, 23.576], [1.988, 5.33, 15.692], [3.783, 4.499, 23.576], [8.281, 9.761, 16.596], [2.194, 0.931, 17.629], [11.016, 3.367, 19.552], [1.916, 8.248, 17.597], [8.274, 5.825, 13.726], [10.994, 8.695, 19.9], [0.978, 1.384, 16.15], [10.364, 2.19, 17.318], [2.924, 0.244, 14.667], [7.708, 10.25, 14.651], [8.917, 6.131, 15.401], [5.51, 7.125, 15.984], [1.762, 3.203, 15.782], [6.817, 6.514, 13.39], [2.1, 1.44, 14.232], [2.296, 6.576, 11.862], [1.975, 5.229, 17.742], [5.886, 10.147, 12.367], [7.278, 9.207, 13.236], [4.207, 0.805, 15.348], [3.092, 4.68, 14.104], [8.909, 8.955, 12.271], [3.653, 2.604, 15.026], [5.858, 3.857, 18.592], [10.316, 5.004, 16.071]]}, "run_times": ["melt and quench of 2 cells with the learned potential PET-MAD, 64 runs (169 atoms): 3,645 to 6,798 s each on 4 vCPUs (AMD EPYC).", "r²SCAN relaxation, 128 runs (169 atoms): 113 to 1,267 s each on 16 vCPUs (AMD EPYC, Intel Xeon).", "HSE06 single point, 4 runs (169 atoms): 490 to 841 s each on 16 vCPUs (AMD EPYC, Intel Xeon)."]}